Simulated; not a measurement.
{"formula": "CdTlSb", "space_group": "Pnma", "property": "surface energy and work function", "of": {"face": "(0 0 1)", "termination": "Tl, with CdSb at 1.93 Å beneath it as cut"}, "method": {"name": "r²SCAN+rVV10 on a slab", "program": "dft"}, "notes": ["The cut isn't flat, but goes round some atoms.", "The cut breaks 14.4 Tl–Sb (3.38 to 3.63 Å), 9.6 Tl–Tl (3.79 Å), 4.8 Cd–Sb (2.88 Å) and 4.8 Cd–Tl (3.67 Å) bonds per nm², for the two new faces together.", "The slab is bare and stoichiometric. A learned potential (PET-OMat) chose its cut and starting positions, from which r²SCAN+rVV10 relaxed it.", "The values leave out spin–orbit coupling."], "caution": "Some of these results are doubtful; see the notes after them.", "values": {"surface_energy_J_per_m2": null, "work_function_eV": null}, "structure": {"cell": {"a": 8.481, "b": 4.897, "c": 8.288}, "sites": [["Cd", "4c", 0.157, 0.25, 0.0884], ["Tl", "4c", 0.0051, 0.25, 0.6743], ["Sb", "4c", 0.3022, 0.25, 0.4027]], "relaxed_in": "r²SCAN+rVV10", "starting_structure": "a measured one from the Crystallography Open Database", "slab": {"atoms": 24, "thickness_A": 16.6, "surface_cell": {"a": 4.9, "b": 8.48, "gamma": 90.0}}}, "ground_state": {"method": "r²SCAN+rVV10", "program": "dft", "energy_above_hull_meV_per_atom": 0, "magnetic_order": "none"}, "notes_on_the_results": {"notes": ["More than 3.5 Å below the face, neighbouring atoms move 0.8 Å against each other as the slab relaxes, so it may no longer be a piece of this crystal. So its figures are unreliable, and none is given as a value.", "The remaining notes are on the crystal's structure and ground state.", "The ground state's bands, in r²SCAN+rVV10, touch or overlap only slightly, and that functional can close a real gap."], "on_the_method": {"known_error": "None applies, since it gives no value."}}, "run_times": {"this_property": ["The learned potential PET-OMat, first guess at the structure, which DFT may not use (12 atoms): 9 s on 4 vCPUs (AMD EPYC).", "The learned potential PET-OMat, screening and relaxations of candidate slabs, 3 runs (at most 128 atoms): from 52 s (1 face) to 4.9 min (15 faces) on 16 vCPUs (Intel Xeon), summing to 6.7 min.", "r²SCAN+rVV10 relaxation in a fixed cell, 4 runs (24 atoms, cell with vacuum): from 26 s (40 k-points, 5 steps) to 2.6 min (40 k-points, 8 steps) on 16 vCPUs, summing to 6.9 min.", "r²SCAN+rVV10 single point, 7 runs: from 25 s (12 atoms, 672 k-points) to 1.9 min (24 atoms, 84 k-points, cell with vacuum) on 16 vCPUs (Intel Xeon), summing to 7.9 min.", "r²SCAN+rVV10 single point with band energies, 3 runs (24 atoms, cell with vacuum): from 88 s (60 k-points, bands at 18 k-points) to 2.0 min (84 k-points, bands at 22 k-points) on 16 vCPUs (Intel Xeon), summing to 5.3 min.", "Together these used 7.1 vCPU-hours.", "These runs were for 4 cuts of its faces together."]}}